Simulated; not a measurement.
{"formula": "ZrWIr6", "space_group": "P-6m2", "property": "electric field gradients and quadrupole couplings", "method": {"name": "r²SCAN", "program": "dft", "known_error": "These runs use's own PAW data, which differ from the ground state's."}, "notes": ["The gradients are for atoms at rest. Vzz is the tensor's principal value of largest size. A coupling is the size of eQVzz/h, for the isotope's tabulated quadrupole moment Q (Stone, IAEA, INDC(NDS)-0833, 2021). A site's number counts its element's sites in the structure's order.", "Spin–orbit coupling is left out, which can move the gradients at and beside W and Ir. In our tests it moved some heavy elements' by next to nothing, and Bi's in Bi₂Se₃ by over half.", "We haven't compared a gradient at W with measurement, so the known error doesn't cover it."], "caution": "Some of these results are doubtful; see the notes after them.", "values": {"sites": {"Zr": {"Vzz_1e21_V_per_m2": -2.91, "asymmetry": 0.0, "isotope": "91Zr", "quadrupole_coupling_size_MHz": 12.4, "highest_NQR_line_MHz": 3.72}, "W": {"Vzz_1e21_V_per_m2": -5.61, "asymmetry": 0.0}, "Ir1": {"Vzz_1e21_V_per_m2": -10.9, "asymmetry": 0.53, "Vzz_axis": "along c", "isotope": "191Ir", "quadrupole_coupling_size_MHz": 215, "highest_NQR_line_MHz": 112}, "Ir2": {"Vzz_1e21_V_per_m2": -10.1, "asymmetry": 0.66, "Vzz_axis": "along c", "isotope": "191Ir", "quadrupole_coupling_size_MHz": 200, "highest_NQR_line_MHz": 107}}}, "structure": {"cell": {"a": 5.56, "c": 4.466}, "sites": [["Zr", "1a", 0, 0, 0], ["W", "1d", "1/3", "2/3", 0.5], ["Ir", "3j", 0.5001, 0.4999, 0], ["Ir", "3k", 0.8269, 0.1731, 0.5]], "relaxed_in": "r²SCAN", "starting_structure": "a guess, made by putting other elements into another crystal's structure, and relaxing or resizing it with learned potentials"}, "ground_state": {"method": "r²SCAN", "program": "dft", "energy_above_hull_meV_per_atom": 0, "magnetic_order": "none"}, "notes_on_the_results": {"notes": ["By Löwdin's projections in the DFT code, Ir1's d orbitals hold 7.89 electrons, and dxy + dx²−y² − (dxz + dyz)/2 − dz² is +0.07, with z along the axis of Vzz; Ir2's d orbitals hold 7.89 electrons, and dxy + dx²−y² − (dxz + dyz)/2 − dz² is −0.06, with z along the axis of Vzz. These counts move charge from anions to cations, so they compare only between sites with like neighbours, and to about 0.03 electron. A positive imbalance makes Vzz more positive, but uneven p orbitals, which aren't counted, often outweigh it.", "The gradient at Ir1 and Ir2 is less sure than the known error says.", "At Zr and W, a coarser mesh of k-points may change the gradient by up to a quarter, or by 0.04 × 10²¹ V/m² where it is small."]}, "run_times": {"this_property": ["r²SCAN single point with electric field gradients (8 atoms, 4,050 k-points): 57 s on 4 vCPUs (Intel Xeon).", "r²SCAN single point with electric field gradients on a coarser k-mesh as a check (8 atoms, 2,016 k-points): 70 s on 4 vCPUs (Intel Xeon).", "r²SCAN single point (8 atoms, 891 k-points): 28 s on 4 vCPUs (AMD EPYC).", "Together these used 10 vCPU-minutes."]}}